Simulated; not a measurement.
{"fragment": "IrH(CO)2", "formula": "IrC2HO2", "face": "Ir(111)", "about": "Part of a network of reactions for the thermal atomic layer deposition of Ir on itself. The slab was cut from the crystal at rev-vdW-DF2's lattice (a = 3.859 Å), and is 11.1 Å thick, with its lowest 67% of atoms held. In rev-vdW-DF2's tests of this slab with Cl, CO and an adatom, a finer k-mesh than the energies' moved an energy of adsorption by up to 0.02 eV (1.0%), a wider cell (where the site was the same) by 0.05 eV (2.3%), and more held layers by 0.06 eV (2.9%), where the percentages are of those energies' mean size.", "method": "Plane-wave PAW DFT. rev-vdW-DF2 made the structures and vibrations, from starts that learned potentials proposed, and r²SCAN+rVV10, optB88-vdW and RPBE are single points on those structures. optB88-vdW is close kin to rev-vdW-DF2, so their agreement shows little, and RPBE has no dispersion, so it binds large fragments too weakly. A star marks what is adsorbed. Each fragment is alone in its cell on a clean face, where a film that grows is crowded and rough. Energies are electronic, with no zero-point energy unless they say so. The slab is Ir96, with its lowest 64 atoms held, in a cell of 1.03 nm² by 30 Å, with a dipole correction. Its k-mesh is 2×2 shifted for structures and 3×3 shifted for energies, which are extrapolated from a Gaussian smearing of 0.2 eV. Each energy had a search for lower electronic states. rev-vdW-DF2's also tested for a magnet, and the other methods have spin only where it found one. Free molecules and solids were relaxed in rev-vdW-DF2 too, in cells and meshes of their own, and each method has one cutoff for them and the slab. Atoms count as bonded within 1.22 times the sum of their covalent radii plus 0.1 Å, and hollows of different stacking aren't told apart. Wavenumbers are with the slab held still, so by the reduced mass the stretch of a bond to one of its atoms is too low, by up to about half where that atom is much the lighter.", "search": "The learned potential PET-MAD relaxed 112 starts, which were made by docking it at random sites. It then tried 96 changes to the lowest. Another learned potential relaxed 144 more starts. DFT relaxed 5 of the proposed structures.", "known_errors": ["Against 9 binding energies of H, O and small molecules on Ru, Rh and Ir, derived from measurements, the mean absolute error was 0.33 eV (29% of the mean size) in rev-vdW-DF2, 0.49 (43%) in r²SCAN+rVV10, 0.33 (29%) in optB88-vdW and 0.29 (25%) in RPBE. In rev-vdW-DF2, all of them were too strong. RPBE's error is mostly that of NH₃ and two alkanes, which it binds too weakly or not at all. In rev-vdW-DF2, 7 differences between them of over 0.2 eV (0.61 on average) were 25% off, and 100% had the right sign. So rev-vdW-DF2 missed our pass mark (0.2 eV and 25%, with differences under 50% off and 85% right in sign). Trends between faces are barely tested. No measured case had a halogen, a precursor or a large ligand, or was on Mo or a compound.", "In all 26 whole reactions that were checked against tabulated enthalpies (of metal halides, carbonyls and RuO₄), all four methods put the way from the gaseous precursor to the film too far uphill, by a mean 1.6 to 1.9 eV a molecule (47% to 57% of the mean size). Their spread doesn't show this error, and how it's shared among the steps is unknown.", "A random 75 early fragments were searched again, about three times as hard and from another seed. In rev-vdW-DF2 that found a state over 0.1 eV lower (3% of a mean formation energy) in 6 of them, by at most 0.8 eV. The larger ones among them had had about 50 to 65 starts on PET-MAD, where later ones have 112."], "first_starts_that_became_something_else_on_PET-MAD": {"Ir(CO)2* + H*": 9, "IrH(CO)* + CO*": 6}, "formation_energy_eV": {"reaction": "Ir(solid) + 2 CH4(g) + 2 H2O(g) → IrH(CO)2* + 5.5 H2(g)", "rev-vdW-DF2": 2.36, "r²SCAN+rVV10": 2.57, "optB88-vdW": 2.15, "RPBE": 2.86, "range": "0.71 eV, 29% of their mean size (0.42 eV without RPBE)", "signs": "agree"}, "in_rev-vdW-DF2": {"bonded": "Ir to 3 Ir; H to 1 Ir", "bonds_to_the_slab_Å": {"Ir1–Ir(s)": [2.66, 2.67, 2.72], "H6–Ir(s)": [1.69]}, "own_bonds_Å": {"Ir1–C2": 1.88, "C2–O3": 1.15, "Ir1–C4": 1.87, "C4–O5": 1.15, "Ir1–H6": 1.89}, "bader_charge_e": 0.06, "bader_charges_e": {"Ir1": 0.42, "C2": 0.97, "O3": -1.09, "C4": 0.97, "O5": -1.09, "H6": -0.12}, "work_function_eV": {"clean": 5.75, "with_it": 5.61}, "d_band_centre_of_the_bonded_atoms_when_clean_eV": -2.13, "largest_move_of_a_slab_atom_Å": 0.09, "wavenumbers_cm-1": "38 41 49 68 82 89 134 388 409 452 467 480 500 537 952 1672 1989 2038", "poses_and_their_eV_above_it_on_the_structures_mesh": [["Ir to 3 Ir; H to 1 Ir", 0.0], ["Ir to 3 Ir; C to 1 Ir", 0.14], ["Ir to 3 Ir; C to 1 Ir; H to 1 Ir", 0.18]], "structure_Å": "Ir1 0.00 0.00 2.21; C2 -1.22 -0.61 3.50; O3 -2.01 -0.96 4.26; C4 0.34 1.60 3.12; O5 0.55 2.58 3.69; H6 0.17 -1.83 1.76; Ir(s) 0.03 -1.70 0.09; Ir(s) -1.37 0.71 0.03; Ir(s) 1.40 0.70 0.06"}, "run_times": ["a search for a fragment's poses with the learned potential PET-MAD (102 atoms): 899 s on 16 vCPUs (AMD EPYC).", "relaxations with a learned potential, and not DFT (102 atoms): 24 s on one shared H100.", "rev-vdW-DF2 relaxation of a slab, 6 runs (96 to 102 atoms): 58 to 442 s each on 16 vCPUs (AMD EPYC, Intel Xeon).", "rev-vdW-DF2 single point on a slab, with a search for lower electronic states, 3 runs (96 to 102 atoms): 37 to 683 s each on 16 vCPUs (AMD EPYC).", "r²SCAN+rVV10 single point on a slab, with a search for lower electronic states, 2 runs (96 to 102 atoms): 276 to 440 s each on 16 vCPUs (AMD EPYC).", "optB88-vdW single point on a slab, with a search for lower electronic states, 2 runs (96 to 102 atoms): 70 to 124 s each on 16 vCPUs (AMD EPYC).", "RPBE single point on a slab, with a search for lower electronic states, 2 runs (96 to 102 atoms): 52 to 110 s each on 16 vCPUs (AMD EPYC).", "rev-vdW-DF2 force constants of an adsorbate by finite differences in the DFT code (102 atoms): 1,746 s on 16 vCPUs (AMD EPYC)."]}